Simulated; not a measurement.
{"film": "amorphous In–Zn oxide (In:Zn = 1:2)", "defect": "an oxygen vacancy", "method": "Plane-wave PAW DFT in VASP 6.6.1, with the potentials In_d, Ga_d_GW, Zn, O and H, at 450 eV, in a periodic amorphous cell of about 72 metal atoms, made self-consistent at the one k-point (¼, ¼, ¼). Each run begins with a rough one in PBEsol, which in a charged cell gives a BRMIX warning, as it starts from neutral atoms. Every run is a single point at a structure that r²SCAN relaxed in our DFT code, in a cell that a learned potential had quenched. A defect's structure is a minimum from a search about one site. It needn't be the lowest there, nor its charge the stable one. The cell has one defect for about 100 O, and a uniform background cancels any charge. Its O are matched to the perfect film's by the least movement, which also names any vacant site, and a distance from the defect is from the nearest of that site and its H. r²SCAN and LAK are meta-GGAs, and HSE06 is a screened hybrid. A shift is a core electron's binding energy, as XPS sees it, less its element's mean in the perfect cell. An initial-state shift has no hole, and is that of the depth of r²SCAN's 1s level, for the metals too. A shift with the hole comes from the cost in total energy of taking an electron from one atom's O 1s, In 3d, Ga 2p or Zn 2p shell and out of the cell, while the valence electrons relax, without spin, and the atoms and the other core electrons are held. That cost less the 1s level's depth is set against its mean over eight O, or two atoms of that metal, drawn at random from the perfect cell, and the difference is added to the initial-state shift. A defect's cell is aligned with the perfect one on the levels of the half of the atoms that lie furthest from the defect. The atoms described are any hydroxyl's O, the nearest metal to any H on metal and, where electrons are trapped, the nearby metal or pair of metals whose spheres gain most s electrons in r²SCAN. Beside an H, those must also match the metals that hold the electrons in our DFT code. If that leaves no O or no metal, the most changed one is added, which is that within 4 Å whose 1s level the defect moves most, up or down. In, Ga and Zn count as bonded to O within 2.65, 2.35 and 2.5 Å, and to H within 2.45, 2.2 and 2.25, and H to O within 1.3.", "film's_making": "The film is modelled by 7 cubic, periodic and stoichiometric cells of 156 atoms, with no surface and no hydrogen of their own. A learned potential cooled each from a melt, at 10 K/ps from 1,900 to 700 K, at no pressure. 1 more of this film's cells was dropped for beginning to crystallise. r²SCAN relaxed the cells to zero pressure, though a cube keeps a shear stress of about 1 GPa, and aged them: it put a vacancy (neutral, and +2) or a proton at each O, or a hydride beside each metal atom, relaxed, undid that and relaxed again, and kept any form that was over 0.04 eV lower with no O–O or metal–metal bond. A wider search can still find lower ones. A sputtered or ALD film isn't made so, and its structure may differ.", "known_errors": "An initial-state shift can have the wrong sign beside a defect: in our first 450 or so defects, r²SCAN's hole added 0.4 to 1.0 eV at a hydroxyl, and took 0.3 to 1.0 eV from a metal with trapped electrons, 0.2 ± 0.1 from a hydride's metal and 0.1 ± 0.2 from an O beside a vacancy. Beside a charged defect that was alone, with no free carriers, the shifts would be roughly 0.2 eV higher for each positive charge and lower for each negative one, which can be 100% of them, and that isn't added. The few drawn atoms leave the zero of the shifts with a hole unsure by about 0.04 eV, or 8% of a shift of 0.5 eV. In five defects' cells, a cutoff of 600 eV or four k-points moved r²SCAN's shifts by at most 0.01 eV, or 2% of their mean size. Between gases, such shifts were within about 5% of those of PySCF with all electrons, though each metal had only two or three gases. No larger cell was tried, and no second code has repeated a film.", "lab_check": "Against hydroxyls' measured O 1s shifts in eight crystalline hydroxides and oxyhydroxides, r²SCAN's were 14% (0.16 eV) off on average, mostly too small, which passes our bar of 25%. LAK's and HSE06's were 12% off. In amorphous InGaZnO₄, ZnGa₂O₄ and ZnAl₂O₄, seven separations of O 1s from a metal's line, less the same in that metal's own oxide, were 92% (0.23 eV) off in r²SCAN, which misses that bar, though the sources themselves scatter by 0.1 to 0.3 eV. The shifts of metal–metal bonds in GaSe and InSe had the right sign and were 33% too small, but are too few for a test. No shift at a vacancy or a hydride was checked.", "series": "XPS shifts: oxygen vacancies in amorphous In–Zn oxide (In:Zn = 1:2)", "cell": {"name": "cell 3, site 80", "atoms_with_no_defect": "In24 Zn48 O84", "side_Å": 12.44, "film's_density_g/cm³": 6.17}, "charge": "+2", "metals_about_the_vacant_site_in_the_perfect_film": "In2Zn2", "atoms_within_4_Å_of_the_defect_or_described_below,_by_their_numbers_in_this_cell,_xyz_in_Å": "the vacant site: 0.00 0.00 0.00; O 76: 0.96 0.49 1.15; Zn 47: 0.33 1.65 -0.35; O 95: -1.06 1.01 -1.68; In 11: 1.27 -1.67 0.75; In 23: -0.27 -0.90 -2.12; O 103: -0.76 -1.85 1.44; O 78: 0.55 -2.49 -1.11; Zn 44: -1.92 -0.46 2.09; O 93: -2.26 -1.46 -1.22; O 90: -0.24 2.94 0.99; Zn 26: 0.03 1.79 2.64; O 100: 3.11 -0.84 0.04; Zn 56: 2.94 0.73 1.35; O 137: 1.74 -0.14 -2.84; In 16: -3.23 0.50 -1.06; O 96: 1.48 2.66 -1.64; In 21: -1.80 -3.07 0.07; O 107: -1.92 1.38 2.76; O 83: -3.56 0.04 1.06; Zn 61: 3.42 0.19 -1.73", "atoms": [{"line": "O 1s of atom 95", "is": "the most changed O within 4 Å", "neighbours_(and_how_many_O_each_metal_has)": "Zn at 1.97 Å (4 O), Zn at 2.03 Å (4 O), In at 2.11 Å (5 O), In at 2.31 Å (6 O)", "from_the_defect_Å": 2.23, "in_the_perfect_film": "Zn at 1.96 Å (4 O), Zn at 2.09 Å (4 O), In at 2.19 Å (6 O), In at 2.21 Å (6 O)", "moved_from_there_Å": 0.47, "initial-state_shift_in_r²SCAN_eV": 0.75, "of_which_the_change_from_the_perfect_film_eV": 0.6, "shift_with_the_hole_eV": {"r²SCAN": 0.63, "LAK": 0.66, "HSE06": 0.68}}, {"line": "In 3d of atom 23", "is": "the most changed metal within 4 Å", "neighbours": "O at 2.02, 2.06, 2.11, 2.25 and 2.27 Å; nearest metal Zn at 3.14 Å", "from_the_defect_Å": 2.31, "in_the_perfect_film": "O at 2.07, 2.13, 2.19, 2.21, 2.27 and 2.33 Å; nearest metal Zn at 2.95 Å", "moved_from_there_Å": 0.13, "initial-state_shift_in_r²SCAN_eV": -0.06, "of_which_the_change_from_the_perfect_film_eV": 0.29, "shift_with_the_hole_eV": {"r²SCAN": -0.06, "LAK": -0.07, "HSE06": -0.02}}], "other_atoms_within_4_Å": {"columns": "the atom (and its neighbours), its distance from the defect in Å, its initial-state shift in r²SCAN, and the change in that from the perfect film, in eV", "rows": ["O 76 (InZn3) 1.57 0.11 0.07", "Zn 47 (4 O) 1.72 0.24 -0.06", "In 11 (5 O, was 6 O) 2.23 0.24 0.27", "O 103 (In2Zn2) 2.46 0.36 0.17", "O 78 (In2Zn, was In3Zn) 2.79 0.22 0.38", "Zn 44 (4 O) 2.88 0.36 0.06", "O 93 (In4) 2.95 -0.05 0.04", "O 90 (Zn4) 3.11 -0.09 -0.46", "Zn 26 (5 O, was 4 O) 3.19 -0.23 -0.26", "O 100 (InZn3) 3.22 -0.01 0.10", "Zn 56 (4 O) 3.31 0.07 -0.01", "O 137 (In2Zn2) 3.34 0.24 0.15", "In 16 (6 O) 3.44 0.37 0.16", "O 96 (In2Zn2) 3.46 0.45 -0.14", "In 21 (5 O, was 6 O) 3.56 -0.16 -0.03", "O 107 (In2Zn2) 3.63 -0.16 -0.25", "O 83 (In2Zn2) 3.71 0.53 -0.06", "Zn 61 (4 O, was 5 O) 3.84 0.09 0.27"]}, "initial-state_shifts_in_r²SCAN_of_the_cell's_83_O": {"mean_change_from_the_perfect_film_of_the_11_within_4_Å_eV": 0.05, "greatest_eV": {"here": 0.75, "at_the_same_sites_in_the_perfect_film": 0.63}, "number_over_+0.8_eV": {"here": 0, "at_the_same_sites_in_the_perfect_film": 0}}, "rough_addition_to_the_shifts_beside_the_defect_if_it_were_alone,_with_no_background_or_free_carriers,_as_a_point_charge_in_the_film's_calculated_static_permittivity_eV": 0.38, "mean_seconds_for_one_hole_on_16_vCPUs,_with_the_last_two_starting_from_r²SCAN's_orbitals": {"the start in PBEsol": 211, "r²SCAN": 384, "LAK": 367, "HSE06": 2180}, "run_times": ["r²SCAN ground state, with core levels and field gradients, in VASP, 2 runs (155 to 156 atoms): 403 to 632 s each on 16 vCPUs (AMD EPYC, Intel Xeon).", "single points with a core hole in r²SCAN, then LAK, then HSE06, in VASP, 2 runs (155 atoms): 2,384 to 3,903 s each on 16 vCPUs (AMD EPYC, Intel Xeon).", "LAK ground state, with core levels and field gradients, in VASP (155 atoms): 1,001 s on 16 vCPUs (Intel Xeon).", "HSE06 ground state, with core levels and field gradients, in VASP (155 atoms): 2,167 s on 16 vCPUs (Intel Xeon)."]}